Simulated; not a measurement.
{"formula": "Sr6Sb2AsP", "space_group": "P2_1/c", "property": "spin–orbit splittings at the band edges", "method": {"name": "r²SCAN with spin–orbit coupling", "program": "dft", "known_error": "In our tests on 11 semiconductors with no atom heavier than tellurium, r²SCAN's split-off energies were typically 5% under the measured ones (in Carrier and Wei, arXiv:cond-mat/0403409), while its gaps are usually too narrow, and its spin splittings have had only one test against measurement (Sakano et al., arXiv:1205.3005)."}, "notes": ["The bands, and so the gap, were made self-consistent with spin–orbit coupling, with no atom moved.", "The crystal has an inversion, which with time reversal keeps every level twofold, so no band's spins are split.", "The remaining notes are on the crystal's structure and ground state.", "The gap in r²SCAN+rVV10 is typically 20 to 30% too narrow, by our tests."], "caution": "Some of these results are doubtful; see the notes after them.", "structure": {"cell": {"a": 7.85, "b": 8.362, "c": 13.678, "beta": 125}, "sites": [["Sr", "4e", 0.1308, 0.1908, 0.4391], ["Sr", "4e", 0.2513, 0.6953, 0.4381], ["Sr", "4e", 0.3758, 0.0548, 0.2524], ["Sb", "4e", 0.227, 0.074, 0.7498], ["As", "2a", 0, 0, 0], ["P", "2d", 0.5, 0, 0.5]], "relaxed_in": "r²SCAN+rVV10", "starting_structure": "a calculated one from the Alexandria database"}, "values": {"r²SCAN_gap_without_the_coupling_eV": 1.4, "r²SCAN_gap_with_the_coupling_eV": 1.34, "valence_top_at": "Γ", "conduction_bottom_at": "Γ", "valence_spin_splitting_meV": 0, "valence_spin_splitting_coefficient_α_eV_Å": 0, "conduction_spin_splitting_meV": 0, "conduction_spin_splitting_coefficient_α_eV_Å": 0}, "ground_state": {"method": "r²SCAN+rVV10", "program": "dft", "energy_above_hull_meV_per_atom": 10, "magnetic_order": "none"}, "notes_on_the_results": {"notes": ["Without the coupling, the valence edge at Γ has three levels within 147 meV. With it, the second pair of levels there lies 80 meV lower than the first, and the third 273 meV lower. The closest fit to one threefold level has a split-off energy of 209 meV. That doesn't count as a value, since without the coupling another level lies only 206 meV beyond them, and may be among those pairs.", "Without the coupling, the conduction edge isn't a threefold level that lies clear of the other bands, so it gets no split-off energy."]}, "run_times": {"this_property": ["r²SCAN single point (20 atoms, 18 k-points): 17 s on 4 vCPUs (AMD EPYC).", "r²SCAN single point (20 atoms, 60 k-points): 14 s on 16 vCPUs (AMD EPYC).", "r²SCAN single point with band energies (20 atoms, 18 k-points, bands at 55 k-points): 22 s on 16 vCPUs (AMD EPYC).", "r²SCAN single point with band energies (20 atoms, 18 k-points, bands at 5 k-points): 23 s on 4 vCPUs (AMD EPYC).", "r²SCAN+SOC single point with band energies (20 atoms, 18 k-points, with a search for the band edges over many further k-points): 35 s on 16 vCPUs (AMD EPYC).", "Together these used 22 vCPU-minutes."]}}